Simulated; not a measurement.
{"formula": "K2PoCl8", "space_group": "C2/m", "property": "effective masses", "method": {"name": "r²SCAN+rVV10 without spin–orbit coupling or phonons, as the bare bands' conductivity masses, averaged over each edge's carriers at 300 K", "program": "The DFT code and BoltzTraP2 26.3.1"}, "notes": ["A carrier's mass is the harmonic mean over directions.", "The distance to the next band is the least at one k-point, among the states within 0.1 eV of the edge.", "Spin–orbit coupling on its heavy atoms can change the masses markedly.", "Values are capped at 50 mₑ. A heavier mass is only rough, and the interpolation's noise can make it far too light.", "Coordinates of k are in the reciprocal axes of the conventional cell.", "The remaining notes are on the crystal's structure and ground state.", "Nearly all the compounds of Po from which the hull is built are copies of like elements' compounds, so a missing competing phase is likelier than usual.", "Without spin–orbit coupling, the gap in r²SCAN+rVV10 of a compound of Pb, Bi or Po can be far wider than the real one, as it is in PbTe and Bi₂Te₃.", "With spin–orbit coupling a gap in r²SCAN+rVV10 is usually too narrow, so it needn't be nearer the real one than the gap without."], "caution": "Some of these results are doubtful; see the notes after them.", "structure": {"cell": {"a": 11.398, "b": 9.023, "c": 7.794, "beta": 115.71}, "sites": [["K", "4i", 0.2623, 0, 0.6219], ["Po", "2a", 0, 0, 0], ["Cl", "4i", 0.2245, 0, 0.9861], ["Cl", "4i", 0.4224, 0, 0.3671], ["Cl", "8j", 0.085, 0.1983, 0.2711]], "relaxed_in": "r²SCAN+rVV10", "starting_structure": "a guess, made by putting other elements into another crystal's structure, with its cell estimated from like compounds, by learned potentials and a fit to DFT's volumes"}, "values": {"electron_mass_mₑ": 8.0, "electron_masses_by_direction_mₑ": {"at 16° from the normal to the bc plane": 2.8, "at 16° from c": "over 50", "along b": "over 50"}, "electron_density_of_states_mass_mₑ": 13, "effective_density_of_conduction_states_at_300_K_per_cm3": 1.2e+21, "conduction_bottom_at": "near k = (0.28, 0, −0.34)", "distance_to_the_next_conduction_band_eV": 0.64, "hole_mass_mₑ": 4.0, "hole_masses_by_direction_mₑ": {"at 9° from the normal to the bc plane": 1.7, "along b": 12, "at 9° from c": 16}, "hole_density_of_states_mass_mₑ": 10, "effective_density_of_valence_states_at_300_K_per_cm3": 8.3e+20, "valence_top_at": "near k = (0.25, 0.2, −0.27)", "distance_to_the_next_valence_band_eV": 0.0}, "ground_state": {"method": "r²SCAN+rVV10", "program": "dft", "energy_above_hull_meV_per_atom": 52, "magnetic_order": "none"}, "notes_on_the_results": {"notes": ["Electrons, whose edge lies at a point near k = (0.28, 0, −0.34): 2.76 mₑ at 16° from the normal to the bc plane, 120 at 16° from c and 170 along b, with a harmonic mean of 7.96. Their density-of-states mass, with all bands and valleys, is 13.4 mₑ. At the edge's own wavevector, the next band lies 0.84 eV higher. Among the states within 0.1 eV of the edge, that vertical distance falls to about 0.64 eV.", "The valence band comes within 0.02 eV of its top at a point near k = (0.28, 0, −0.34) too."], "on_the_method": {"known_error": "We have no test on bands as narrow as its electrons' and holes', whose masses depend strongly on the functional, and whose real carriers often hop as small polarons."}}, "run_times": {"this_property": ["r²SCAN+rVV10 single point with band energies, 5 runs (11 atoms, 36 k-points): from 10 s (bands at 46 k-points) to 36 s (bands at 259 k-points) on 16 vCPUs (Intel Xeon), summing to 2.2 min.", "r²SCAN+rVV10 single point with band energies (11 atoms, 36 k-points, bands at 2 k-points): 30 s on 4 vCPUs (Intel Xeon).", "BoltzTraP2, band interpolation and Boltzmann transport (11 atoms, 5 bands, 546 irreducible k-points): 4 s on 4 vCPUs (Intel Xeon).", "Together these used 37 vCPU-minutes."]}}